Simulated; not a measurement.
{"film": "amorphous In₂O₃", "defect": "none", "method": "Plane-wave PAW DFT in VASP 6.6.1, with the potentials In_d, Ga_d_GW, Zn, O and H, at 450 eV, in a periodic amorphous cell of about 72 metal atoms, made self-consistent at the one k-point (¼, ¼, ¼). Each run begins with a rough one in PBEsol, which in a charged cell gives a BRMIX warning, as it starts from neutral atoms. Every run is a single point at a structure that r²SCAN relaxed in our DFT code, in a cell that a learned potential had quenched. r²SCAN and LAK are meta-GGAs, and HSE06 is a screened hybrid. A shift is a core electron's binding energy, as XPS sees it, less its element's mean in the perfect cell. An initial-state shift has no hole, and is that of the depth of r²SCAN's 1s level, for the metals too. A shift with the hole comes from the cost in total energy of taking an electron from one atom's O 1s, In 3d, Ga 2p or Zn 2p shell and out of the cell, while the valence electrons relax, without spin, and the atoms and the other core electrons are held. That cost less the 1s level's depth is set against its mean over eight O, or two atoms of that metal, drawn at random from the perfect cell, and the difference is added to the initial-state shift. So a cell's drawn atoms of one element have the same mean shift in every method, and the methods' agreement on the metals is partly by construction. The crystals were relaxed in r²SCAN in VASP, and then run likewise. In, Ga and Zn count as bonded to O within 2.65, 2.35 and 2.5 Å, and to H within 2.45, 2.2 and 2.25, and H to O within 1.3.", "film's_making": "The film is modelled by 7 cubic, periodic and stoichiometric cells of 180 atoms, with no surface and no hydrogen of their own. A learned potential cooled each from a melt, at 30 K/ps from 1,900 to 700 K, at no pressure. Most compositions were cooled more slowly, but those like this one then tend to crystallise. 5 more of this film's cells were dropped for beginning to crystallise. r²SCAN relaxed the cells to zero pressure, though a cube keeps a shear stress of about 1 GPa, and aged them: it put a vacancy (neutral, and +2) or a proton at each O, or a hydride beside each metal atom, relaxed, undid that and relaxed again, and kept any form that was over 0.04 eV lower with no O–O or metal–metal bond. A wider search can still find lower ones. A sputtered or ALD film isn't made so, and its structure may differ.", "known_errors": "An initial-state shift can have the wrong sign beside a defect: in our first 450 or so defects, r²SCAN's hole added 0.4 to 1.0 eV at a hydroxyl, and took 0.3 to 1.0 eV from a metal with trapped electrons, 0.2 ± 0.1 from a hydride's metal and 0.1 ± 0.2 from an O beside a vacancy. Beside a charged defect that was alone, with no free carriers, the shifts would be roughly 0.2 eV higher for each positive charge and lower for each negative one, which can be 100% of them, and that isn't added. The few drawn atoms leave the zero of the shifts with a hole unsure by about 0.04 eV, or 8% of a shift of 0.5 eV. In five defects' cells, a cutoff of 600 eV or four k-points moved r²SCAN's shifts by at most 0.01 eV, or 2% of their mean size. Between gases, such shifts were within about 5% of those of PySCF with all electrons, though each metal had only two or three gases. No larger cell was tried, and no second code has repeated a film.", "lab_check": "Against hydroxyls' measured O 1s shifts in eight crystalline hydroxides and oxyhydroxides, r²SCAN's were 14% (0.16 eV) off on average, mostly too small, which passes our bar of 25%. LAK's and HSE06's were 12% off. In amorphous InGaZnO₄, ZnGa₂O₄ and ZnAl₂O₄, seven separations of O 1s from a metal's line, less the same in that metal's own oxide, were 92% (0.23 eV) off in r²SCAN, which misses that bar, though the sources themselves scatter by 0.1 to 0.3 eV. The shifts of metal–metal bonds in GaSe and InSe had the right sign and were 33% too small, but are too few for a test. No shift at a vacancy or a hydride was checked.", "series": "XPS shifts: perfect cells of amorphous In₂O₃", "cell": {"name": "cell 3", "atoms": "In72 O108", "side_Å": 13.46, "film's_density_g/cm³": 6.77}, "atoms": [{"line": "In 3d of atom 8", "neighbours": "O at 2.10, 2.25, 2.25, 2.26, 2.27 and 2.28 Å; nearest metal In at 3.19 Å", "initial-state_shift_in_r²SCAN_eV": 0.16, "shift_with_the_hole_eV": {"r²SCAN": 0.16, "LAK": 0.16, "HSE06": 0.16}}, {"line": "In 3d of atom 31", "neighbours": "O at 2.10, 2.14, 2.22, 2.25, 2.29 and 2.30 Å; nearest metal In at 3.25 Å", "initial-state_shift_in_r²SCAN_eV": 0.24, "shift_with_the_hole_eV": {"r²SCAN": 0.24, "LAK": 0.24, "HSE06": 0.24}}, {"line": "O 1s of atom 77", "neighbours_(and_how_many_O_each_metal_has)": "In at 2.06 Å (5 O), In at 2.26 Å (6 O), In at 2.33 Å (6 O), In at 2.37 Å (6 O)", "initial-state_shift_in_r²SCAN_eV": 0.09, "shift_with_the_hole_eV": {"r²SCAN": -0.01, "LAK": 0.01, "HSE06": -0.02}}, {"line": "O 1s of atom 81", "neighbours_(and_how_many_O_each_metal_has)": "In at 2.12 Å (4 O), In at 2.14 Å (5 O), In at 2.17 Å (6 O)", "initial-state_shift_in_r²SCAN_eV": -0.21, "shift_with_the_hole_eV": {"r²SCAN": -0.27, "LAK": -0.26, "HSE06": -0.29}}, {"line": "O 1s of atom 85", "neighbours_(and_how_many_O_each_metal_has)": "In at 2.11 Å (5 O), In at 2.12 Å (6 O), In at 2.13 Å (6 O), In at 2.34 Å (6 O)", "initial-state_shift_in_r²SCAN_eV": 0.44, "shift_with_the_hole_eV": {"r²SCAN": 0.42, "LAK": 0.43, "HSE06": 0.44}}, {"line": "O 1s of atom 105", "neighbours_(and_how_many_O_each_metal_has)": "In at 1.99 Å (5 O), In at 2.06 Å (6 O), In at 2.11 Å (6 O)", "initial-state_shift_in_r²SCAN_eV": -0.57, "shift_with_the_hole_eV": {"r²SCAN": -0.4, "LAK": -0.41, "HSE06": -0.41}}, {"line": "O 1s of atom 114", "neighbours_(and_how_many_O_each_metal_has)": "In at 2.07 Å (5 O), In at 2.11 Å (5 O), In at 2.14 Å (6 O)", "initial-state_shift_in_r²SCAN_eV": -0.09, "shift_with_the_hole_eV": {"r²SCAN": -0.08, "LAK": -0.08, "HSE06": -0.07}}, {"line": "O 1s of atom 115", "neighbours_(and_how_many_O_each_metal_has)": "In at 2.06 Å (6 O), In at 2.11 Å (6 O), In at 2.17 Å (5 O)", "initial-state_shift_in_r²SCAN_eV": -0.4, "shift_with_the_hole_eV": {"r²SCAN": -0.48, "LAK": -0.48, "HSE06": -0.49}}, {"line": "O 1s of atom 133", "neighbours_(and_how_many_O_each_metal_has)": "In at 2.06 Å (6 O), In at 2.06 Å (6 O), In at 2.10 Å (6 O)", "initial-state_shift_in_r²SCAN_eV": -0.6, "shift_with_the_hole_eV": {"r²SCAN": -0.53, "LAK": -0.56, "HSE06": -0.54}}, {"line": "O 1s of atom 140", "neighbours_(and_how_many_O_each_metal_has)": "In at 2.11 Å (5 O), In at 2.11 Å (5 O), In at 2.15 Å (5 O), In at 2.30 Å (5 O)", "initial-state_shift_in_r²SCAN_eV": 0.7, "shift_with_the_hole_eV": {"r²SCAN": 0.7, "LAK": 0.71, "HSE06": 0.75}}], "initial-state_shifts_of_all_its_atoms_in_r²SCAN_eV": {"In": {"atoms": 72, "standard_deviation": 0.24, "least": -0.59, "most": 0.57, "mean_by_neighbours,_where_three_or_more_have_them": {"the 3 with 4 O": 0.34, "the 33 with 5 O": 0.07, "the 36 with 6 O": -0.09}}, "O": {"atoms": 108, "standard_deviation": 0.33, "least": -0.73, "most": 0.77, "mean_by_neighbours,_where_three_or_more_have_them": {"the 40 with In3": -0.23, "the 67 with In4": 0.13}}}, "mean_binding_energy_of_O_1s_less_a_metal_line's,_less_the_same_in_its_crystalline_oxide_eV": {"In 3d, against In₂O₃": {"r²SCAN": -0.07, "LAK": -0.1, "HSE06": -0.09}}, "mean_seconds_for_one_hole_on_16_vCPUs,_with_the_last_two_starting_from_r²SCAN's_orbitals": {"the start in PBEsol": 250, "r²SCAN": 422, "LAK": 506, "HSE06": 2190}, "run_times": ["r²SCAN ground state, with core levels and field gradients, in VASP (180 atoms): 461 s on 16 vCPUs (Intel Xeon).", "single points with a core hole in r²SCAN, then LAK, then HSE06, in VASP, 10 runs (180 atoms): 2,362 to 4,446 s each on 16 vCPUs (AMD EPYC, Intel Xeon).", "LAK ground state, with core levels and field gradients, in VASP (180 atoms): 860 s on 16 vCPUs (Intel Xeon).", "HSE06 ground state, with core levels and field gradients, in VASP (180 atoms): 1,590 s on 16 vCPUs (AMD EPYC)."]}